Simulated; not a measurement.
{"fragment": "SiH2F2", "formula": "SiH2F2", "face": "PtSi(011)", "about": "Part of a network of reactions for the thermal atomic layer deposition of PtSi on itself. The slab was cut from the crystal at rev-vdW-DF2's lattice (a = 5.657, b = 3.626, c = 5.967 Å), and is 8.2 Å thick, with its lowest 50% of atoms held and Si outermost. In rev-vdW-DF2 it had the lowest surface energy of 37 endings of 9 low-index faces that aren't polar, each in its smallest cell, at chemical potentials midway between those of the film's equilibria with its two neighbouring solids. In rev-vdW-DF2's tests of this slab with Cl, CO and an adatom, a finer k-mesh than the energies' moved an energy of adsorption by up to 0.02 eV (1.4%), and more held layers by 0.11 eV (9.7%), where the percentages are of those energies' mean size.", "method": "Plane-wave PAW DFT. rev-vdW-DF2 made the structures and vibrations, from starts that learned potentials proposed, and r²SCAN+rVV10, optB88-vdW and RPBE are single points on those structures. optB88-vdW is close kin to rev-vdW-DF2, so their agreement shows little, and RPBE has no dispersion, so it binds large fragments too weakly. A star marks what is adsorbed. Each fragment is alone in its cell on a clean face, where a film that grows is crowded and rough. Energies are electronic, with no zero-point energy unless they say so. The slab is Pt48Si48, with its lowest 48 atoms held, in a cell of 1.58 nm² by 27.5 Å, with a dipole correction. Its k-mesh is 2×2 shifted for structures and 2×2 shifted for energies, which are extrapolated from a Gaussian smearing of 0.2 eV. Each energy had a search for lower electronic states. rev-vdW-DF2's also tested for a magnet, and the other methods have spin only where it found one. Free molecules and solids were relaxed in rev-vdW-DF2 too, in cells and meshes of their own, and each method has one cutoff for them and the slab. Atoms count as bonded within 1.22 times the sum of their covalent radii plus 0.1 Å, and hollows of different stacking aren't told apart. Wavenumbers are with the slab held still, so by the reduced mass the stretch of a bond to one of its atoms is too low, by up to about half where that atom is much the lighter.", "search": "The learned potential PET-MAD relaxed 112 starts, which were made by bringing the free molecule down onto the face, so a form that lies behind a barrier isn't among them. It then tried 64 changes to the lowest. Another learned potential relaxed 144 more starts. DFT relaxed 5 of the proposed structures.", "known_errors": ["Against 9 binding energies of H, O and small molecules on Ru, Rh and Ir, derived from measurements, the mean absolute error was 0.33 eV (29% of the mean size) in rev-vdW-DF2, 0.49 (43%) in r²SCAN+rVV10, 0.33 (29%) in optB88-vdW and 0.29 (25%) in RPBE. In rev-vdW-DF2, all of them were too strong. RPBE's error is mostly that of NH₃ and two alkanes, which it binds too weakly or not at all. In rev-vdW-DF2, 7 differences between them of over 0.2 eV (0.61 on average) were 25% off, and 100% had the right sign. So rev-vdW-DF2 missed our pass mark (0.2 eV and 25%, with differences under 50% off and 85% right in sign). Trends between faces are barely tested. No measured case had a halogen, a precursor or a large ligand, or was on Mo or a compound.", "A random 75 early fragments were searched again, about three times as hard and from another seed. In rev-vdW-DF2 that found a state over 0.1 eV lower (3% of a mean formation energy) in 6 of them, by at most 0.8 eV. The larger ones among them had had about 50 to 65 starts on PET-MAD, where later ones have 112."], "adsorption_energy_eV": {"reaction": "SiH2F2(g) → SiH2F2*", "rev-vdW-DF2": -0.24, "r²SCAN+rVV10": -0.28, "optB88-vdW": -0.31, "RPBE": 0.12, "range": "0.43 eV, 181% of their mean size (0.07 eV without RPBE)", "signs": "differ, but only by RPBE's"}, "formation_energy_eV": {"reaction": "2 HF(g) + SiH4(g) → SiH2F2* + 2 H2(g)", "rev-vdW-DF2": -2.71, "r²SCAN+rVV10": -2.88, "optB88-vdW": -2.89, "RPBE": -2.1, "range": "0.79 eV, 30% of their mean size (0.18 eV without RPBE)", "signs": "agree"}, "desorption": {"about": "Whole, by detailed balance with an ideal gas, assuming that every collision sticks with no barrier, on 15 sites a nm². It may react sooner. The adsorbate's atoms vibrate harmonically on a rigid slab, with imaginary modes and those under 50 cm⁻¹ raised to that, which understates the entropy of what is loosely bound.", "°C": [200, 300, 400], "rev-vdW-DF2_zero_point_change_on_adsorbing_eV": 0.02, "free_energy_of_adsorption_at_10_Pa_eV": {"rev-vdW-DF2": [0.85, 1.06, 1.27], "r²SCAN+rVV10": [0.81, 1.02, 1.23], "optB88-vdW": [0.78, 0.99, 1.2]}, "log10_rate_constant_per_s": {"rev-vdW-DF2": [13.0, 13.3, 13.4], "r²SCAN+rVV10": [12.6, 12.9, 13.1], "optB88-vdW": [12.3, 12.6, 12.9], "range": [0.7, 0.7, 0.5]}, "unbound_at_this_structure_or_too_weakly_bound_for_a_rate_in": ["RPBE"]}, "in_rev-vdW-DF2": {"bonded": "no bond to the slab", "bonds_to_the_slab_Å": "none, and the nearest contact is 3.23 Å", "own_bonds_Å": {"F1–Si2": 1.6, "Si2–H3": 1.48, "Si2–H4": 1.48, "Si2–F5": 1.6}, "bader_charge_e": -0.05, "bader_charges_e": {"F1": -0.85, "Si2": 2.99, "H3": -0.66, "H4": -0.66, "F5": -0.87}, "work_function_eV": {"clean": 5.07, "with_it": 5.26}, "largest_move_of_a_slab_atom_Å": 0.01, "wavenumbers_cm-1": "18 27 36 44 48 91 306 682 712 818 853 921 929 2198 2216", "structure_Å": "F1 0.00 0.00 4.48; Si2 0.24 -0.05 2.90; H3 -1.00 -0.54 2.25; H4 1.45 -0.86 2.63; F5 0.51 1.45 2.40"}, "run_times": ["a search for a fragment's poses with the learned potential PET-MAD (101 atoms): 452 s on 16 vCPUs (AMD EPYC).", "relaxations with a learned potential, and not DFT (101 atoms): 18 s on one shared H100.", "rev-vdW-DF2 relaxation of a slab, 6 runs (96 to 101 atoms): 43 to 1,346 s each on 16 vCPUs (AMD EPYC, Intel Xeon).", "rev-vdW-DF2 single point on a slab, with a search for lower electronic states, 3 runs (96 to 101 atoms): 36 to 480 s each on 16 vCPUs (AMD EPYC, Intel Xeon).", "r²SCAN+rVV10 single point on a slab, with a search for lower electronic states, 2 runs (96 to 101 atoms): 139 to 189 s each on 16 vCPUs (AMD EPYC).", "optB88-vdW single point on a slab, with a search for lower electronic states, 2 runs (96 to 101 atoms): 39 to 111 s each on 16 vCPUs (AMD EPYC, Intel Xeon).", "RPBE single point on a slab, with a search for lower electronic states, 2 runs (96 to 101 atoms): 25 to 31 s each on 16 vCPUs (AMD EPYC).", "rev-vdW-DF2 force constants of an adsorbate by finite differences in the DFT code (101 atoms): 2,070 s on 16 vCPUs (Intel Xeon)."]}